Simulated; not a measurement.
{"formula": "Sr2MgRhO6", "space_group": "I4/m", "property": "surface energy and band edges", "of": {"face": "(1 0 1)", "termination": "half a plane of Mg, with O at 1.02 Å beneath it as cut"}, "method": {"name": "r²SCAN on a slab, with HSE06 for the band edges that are marked so", "program": "dft", "known_error": "Magnets with a gap are untested, and on ten faces of other crystals ionisation energies were on average 0.8 eV too low in r²SCAN and 0.4 eV off in HSE06, and up to 1.7 and 1.1 too low."}, "notes": ["The slab was started in the crystal's magnetic order, and no other was tried at the face.", "The moments are sizes, for each element's outermost atoms, however deep those lie. Each is within a sphere whose radius is about 0.4 of its atom's shortest bond, so a change in that bond at the face changes the value by that alone.", "The cut leaves half of one plane on each side, and a face that ends in a whole plane can have very different values.", "The cut breaks 22.4 Sr–O (2.61 to 2.98 Å) and 11.2 Mg–O (2.03 to 2.04 Å) bonds per nm², for the two new faces together.", "The slab's atoms weren't shaken in DFT, so any distortion that orders the orbitals at the face may have been missed. In our tests with a U on six faces whose ions have a choice of orbitals, shaking lowered two surface energies, by 12 and 23%.", "The slab is bare and stoichiometric. A learned potential (PET-OMat) chose its cut and starting positions, from which r²SCAN relaxed it, with its middle held. A reconstruction may have been missed.", "The remaining notes are on the crystal's structure and ground state.", "r²SCAN can choose the wrong magnetic order, or give one to a crystal that really has none."], "caution": "Some of these results are doubtful; see the notes after them.", "values": {"surface_energy_J_per_m2": 1.31, "ionisation_energy_eV": 4.49, "electron_affinity_eV": 4.21, "ionisation_energy_hse06_eV": 5.03, "electron_affinity_hse06_eV": 4.02, "gap_at_face_eV": 0.29, "tensile_surface_stress_averaged_over_directions_N_per_m": -0.7, "outer_atoms_move_out_from_slab_middle_A": {"Mg": -0.44}, "moment_within_spheres_of_topmost_atoms_μB": {"Rh": 1.13}, "their_moment_within_spheres_in_the_crystal_μB": {"Rh": 1.21}}, "structure": {"cell": {"a": 5.534, "c": 7.922}, "sites": [["Sr", "4d", 0, 0.5, 0.25], ["Mg", "2a", 0, 0, 0], ["Rh", "2b", 0, 0, 0.5], ["O", "4e", 0, 0, 0.2576], ["O", "8h", 0.2241, 0.2914, 0]], "relaxed_in": "r²SCAN", "starting_structure": "a calculated one from the Alexandria database", "slab": {"atoms": 100, "thickness_A": 22.7, "surface_cell": {"a": 5.53, "b": 9.66, "gamma": 90.0}}}, "ground_state": {"method": "r²SCAN", "program": "dft", "energy_above_hull_meV_per_atom": 0, "magnetic_order": "antiferromagnetic"}, "notes_on_the_results": {"notes": ["The surface stress isn't converged with thickness: a thinner slab gives -1.0 N/m.", "The remaining notes are on the crystal's structure and ground state.", "Without a U, the gap in r²SCAN of a compound with moments on an open d shell can be several times too narrow.", "The ground state leaves out spin–orbit coupling, which is strong on Rh, and can change or remove the moments, and with them the order and any gap."]}, "run_times": {"this_property": ["The learned potential PET-OMat, first guess at the structure, which DFT may not use (20 atoms): 10 s on 4 vCPUs (AMD EPYC).", "The learned potential PET-OMat, screening and relaxations of candidate slabs, 4 runs: from 57 s (at most 96 atoms, 1 face) to 11 min (at most 200 atoms, 7 faces) on 16 vCPUs (AMD EPYC), summing to 16 min.", "r²SCAN single point, 20 runs (spin-polarised): from 10 s (20 atoms, 180 k-points) to 20 min (100 atoms, 49 k-points, cell with vacuum) on 16 vCPUs (Intel Xeon), summing to 78 min.", "r²SCAN relaxation in a fixed cell, 8 runs (spin-polarised, cell with vacuum): from 51 s (40 atoms, 16 k-points, 6 steps) to 6.4 min (100 atoms, 12 k-points, 6 steps) on 16 vCPUs (Intel Xeon), summing to 23 min.", "HSE06 single point (20 atoms, 32 k-points, spin-polarised): 21 s on 16 vCPUs (AMD EPYC).", "r²SCAN single point with band energies, 2 runs (20 atoms, bands at 1 k-point, spin-polarised): 18 s (32 k-points) and 26 s (72 k-points) on 4 vCPUs (Intel Xeon).", "r²SCAN single point with band energies, 2 runs (100 atoms, spin-polarised, cell with vacuum): 16 min (49 k-points, bands at 16 k-points) and 17 min (18 k-points, bands at 22 k-points) on 16 vCPUs (Intel Xeon).", "HSE06 single point, 3 runs (spin-polarised, cell with vacuum): from 8.1 min (60 atoms, 6 k-points) to 13 min (60 atoms, 9 k-points) on 16 vCPUs (Intel Xeon), summing to 32 min.", "Together these used 49 vCPU-hours.", "These runs were for 4 cuts of its faces together."]}}